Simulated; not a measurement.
{"formula": "BaMg6Sn4", "space_group": "P-6m2", "property": "electric field gradients and quadrupole couplings", "method": {"name": "r²SCAN", "program": "dft", "known_error": "In our tests on 74 crystals, 83 quadrupole couplings of various elements lay typically 10% from the measured ones, and within 25% four times in five, though small ones can be far off."}, "notes": ["The gradients are for atoms at rest. Vzz is the tensor's principal value of largest size. A coupling is the size of eQVzz/h, for the isotope's tabulated quadrupole moment Q (Stone, IAEA, INDC(NDS)-0833, 2021). A site's number counts its element's sites in the structure's order.", "Spin–orbit coupling is left out, which can move the gradients at and beside Sn. In our tests it moved some heavy elements' by next to nothing, and Bi's in Bi₂Se₃ by over half."], "caution": "Some of these results are doubtful; see the notes after them.", "structure": {"cell": {"a": 8.48, "c": 4.64}, "sites": [["Ba", "1a", 0, 0, 0], ["Mg", "3j", 0.5384, 0.4616, 0], ["Mg", "3k", 0.2037, 0.7963, 0.5], ["Sn", "1c", "1/3", "2/3", 0], ["Sn", "3k", 0.8078, 0.1922, 0.5]], "relaxed_in": "r²SCAN", "starting_structure": "a calculated one from the Alexandria database"}, "values": {"sites": {"Ba": {"Vzz_1e21_V_per_m2": -8.78, "asymmetry": 0.0, "isotope": "137Ba", "quadrupole_coupling_size_MHz": 50.1, "highest_NQR_line_MHz": 25.0}, "Mg1": {"Vzz_1e21_V_per_m2": -0.43, "asymmetry": 0.34, "Vzz_axis": "along c", "isotope": "25Mg", "quadrupole_coupling_size_MHz": 2.08, "highest_NQR_line_MHz": 0.61}, "Mg2": {"Vzz_1e21_V_per_m2": 0.74, "asymmetry": 0.24, "Vzz_axis": "along c", "isotope": "25Mg", "quadrupole_coupling_size_MHz": 3.55, "highest_NQR_line_MHz": 1.05}, "Sn1": {"Vzz_1e21_V_per_m2": -1.37, "asymmetry": 0.0}, "Sn2": {"Vzz_1e21_V_per_m2": 14.9, "asymmetry": 0.62}}}, "ground_state": {"method": "r²SCAN", "program": "dft", "energy_above_hull_meV_per_atom": 103, "magnetic_order": "none"}, "notes_on_the_results": {"notes": ["At Ba, Sn1 and Sn2, a coarser mesh of k-points may change the gradient by up to a quarter, or by 0.04 × 10²¹ V/m² where it is small."]}, "run_times": {"this_property": ["r²SCAN single point with electric field gradients (11 atoms, 896 k-points): 18 s on 16 vCPUs (Intel Xeon).", "r²SCAN single point with electric field gradients (11 atoms, 396 k-points): 40 s on 4 vCPUs (Intel Xeon).", "Together these used 7.5 vCPU-minutes."]}}